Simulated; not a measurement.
{"formula": "Mn2Pd6Cu", "space_group": "P4_2/mnm", "property": "electric field gradients and quadrupole couplings", "method": {"name": "r²SCAN", "program": "our DFT code", "known_error": "In our tests on 74 crystals, none a known magnet or with a U, 83 quadrupole couplings lay typically 10% from the measured ones, but small ones can be far off, and in four salts with nearly degenerate d orbitals Fe's Mössbauer splittings were mostly 1.6 to 3 times too large."}, "notes": ["The gradients are for atoms at rest. Vzz is the tensor's principal value of largest size. A coupling is the size of eQVzz/h, for the isotope's tabulated quadrupole moment Q (Stone, IAEA, INDC(NDS)-0833, 2021). A site's number counts its element's sites in the structure's order.", "The gradients are those of the magnetic state, whose order, uneven filling of the orbitals or slight distortion can give a site a gradient or an asymmetry that the structure's symmetry forbids. Where it makes a site's atoms differ, the largest is given. An NQR line leaves out the hyperfine field of that order, which would split it.", "The remaining notes are on the crystal's structure and ground state.", "A non-collinear magnetic order, of which none was calculated, may be lower.", "r²SCAN can give a metal moments that are too large, or that the real one lacks, and can choose the wrong order."], "caution": "Some of these results are doubtful; see the notes after them.", "structure": {"cell": {"a": 8.086, "c": 3.992}, "sites": [["Mn", "4f", 0.3182, 0.3182, 0], ["Pd", "4g", 0.3539, 0.6461, 0], ["Pd", "8i", 0.0121, 0.6728, 0], ["Cu", "2a", 0, 0, 0]], "relaxed_in": "r²SCAN", "starting_structure": "a calculated one from the Alexandria database"}, "values": {"sites": {"Mn": {"Vzz_1e21_V_per_m2": 0.75, "asymmetry": 0.94, "isotope": "55Mn", "quadrupole_coupling_size_MHz": 5.99, "highest_NQR_line_MHz": 1.6}, "Pd1": {"Vzz_1e21_V_per_m2": 3.1, "asymmetry": 0.04, "isotope": "105Pd", "quadrupole_coupling_size_MHz": 49.4, "highest_NQR_line_MHz": 14.8}, "Pd2": {"Vzz_1e21_V_per_m2": 2.51, "asymmetry": 0.4, "isotope": "105Pd", "quadrupole_coupling_size_MHz": 40.1, "highest_NQR_line_MHz": 11.7}, "Cu": {"Vzz_1e21_V_per_m2": -1.81, "asymmetry": 0.64, "Vzz_axis": "at right angles to c", "isotope": "63Cu", "quadrupole_coupling_size_MHz": 9.62, "highest_NQR_line_MHz": 5.13}}}, "ground_state": {"method": "r²SCAN", "program": "our DFT code", "energy_above_hull_meV_per_atom": 3, "magnetic_order": "antiferromagnetic"}, "notes_on_the_results": {"notes": ["By Löwdin's projections, Cu's d orbitals hold 9.77 electrons, and dxy + dx²−y² − (dxz + dyz)/2 − dz² is 0.00, with z along the axis of Vzz. These counts move charge from anions to cations, so they compare only between sites with like neighbours, and to about 0.03 electron. A positive imbalance makes Vzz more positive, but uneven p orbitals, which aren't counted, often outweigh it.", "The gradient at Pd1 and Pd2 is what is left of large parts that cancel. In our repeats of gradients over 0.3 × 10²¹ V/m² that passed our other checks, our DFT code's and VASP's sizes differed by over a quarter at 3 of 36 sites of Pd and 12 of 55 of Pt.", "At Mn, Pd1 and Pd2, a coarser mesh of k-points may change the gradient by up to a quarter, or by 0.04 × 10²¹ V/m² where it is small.", "Where the asymmetry is near 1, Vzz's sign and axis say little."]}, "run_times": {"this_property": ["Our DFT code, r²SCAN single point with electric field gradients, 2 runs (18 atoms, spin-polarised): 45 s (350 k-points) and 70 s (704 k-points) on 16 vCPUs (AMD EPYC).", "Our DFT code, r²SCAN single point (18 atoms, 350 k-points, spin-polarised): 1.8 min on 16 vCPUs (Intel Xeon).", "Together these used 59 vCPU-minutes."]}}